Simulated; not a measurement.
{"formula": "NaCaYCdF8", "space_group": "I-4m2", "property": "orbital make-up of the electronic states", "method": {"name": "r²SCAN, with Löwdin's projections of the states", "program": "our DFT code", "known_error": "In our tests on 61 crystals, our DFT code and VASP agreed within 0.05 eV on a centre and 1 point on a share nine times in ten, but another choice of orbitals often changes a share by 10 to 60% of itself, and typically moves a centre by 0.1 eV, or by 0.3 for an early metal's d and 0.7 for a metal's p."}, "notes": ["Our DFT code projects the states on free atoms' orbitals, made orthogonal by Löwdin's method, and our own script averages over energy, so counts and shares are approximate.", "A shell's centre is the mean energy of the middle 80% of its filled states, over all its element's atoms, and its marks are the means around their 10% and 90% points. Its count includes its share of the bonds, so a formally empty shell has one too.", "What a shell has below the lowest energy that is counted, as in the 2s bands of N, O and F, is left out, so its count can be short.", "In our tests against measurement (in arXiv:1505.05245 and arXiv:2007.11150), r²SCAN put the d states of Zn and Cd 1.6 to 3.2 eV too high.", "Energies are from the valence-band top, and states are counted down to −12 eV, or −17 for Cd 4d. A shell may have gaps between its marks, so its centre is a mean and needn't be a level. Weight in a distant band can pull a mark far out, and the centre too.", "The shares of the highest filled and the lowest empty state are means over any states that are degenerate with them. Those within 0.3 eV can differ, since a flatter band nearby can outweigh that state.", "The empty d shell of Ca is projected on for the shares, and not for the counts.", "The d shells of Ca and Y are wide enough to take in part of the neighbours' states, so their weight in the filled states can be too high.", "The remaining notes are on the crystal's structure and ground state.", "The gap of a halide in r²SCAN is typically 25 to 35% too narrow, by our tests."], "caution": "Some of these results are doubtful; see the notes after them.", "values": {"filled_shells": {"Y 4d": {"electrons_per_atom": 0.9, "centre_eV": -2.24, "lower_mark_eV": -3.3, "upper_mark_eV": -1.3}, "Cd 4d": {"electrons_per_atom": 10.0, "centre_eV": -4.53, "lower_mark_eV": -4.8, "upper_mark_eV": -2.2}, "F 2p": {"electrons_per_atom": 5.7, "centre_eV": -1.44, "lower_mark_eV": -2.8, "upper_mark_eV": -0.4}}, "shares_within_0.3_eV_of_the_valence_band_top_percent": {"F 2p": 92, "Cd 4d": 7, "the rest": 1}, "shares_within_0.3_eV_of_the_conduction_band_bottom_percent": {"F 2p": 6, "Y 4d": 1, "Ca 3d": 1, "the rest": 92}, "shares_of_the_highest_filled_state_percent": {"F 2p": 91, "Cd 4d": 8}, "shares_of_the_lowest_empty_state_percent": {"F 2p": 4, "Y 4d": 1, "Ca 3d": 1, "the rest": 94}}, "structure": {"cell": {"a": 5.413, "c": 10.769}, "sites": [["Na", "2a", 0, 0, 0], ["Ca", "2c", 0, 0.5, 0.25], ["Y", "2b", 0, 0, 0.5], ["Cd", "2d", 0, 0.5, 0.75], ["F", "16j", 0.2416, 0.2403, 0.3755]], "relaxed_in": "r²SCAN", "starting_structure": "a calculated one from the Materials Project"}, "ground_state": {"method": "r²SCAN", "program": "our DFT code", "energy_above_hull_meV_per_atom": 16, "magnetic_order": "none"}, "notes_on_the_results": {"notes": ["The rest of the states lies in shells that aren't named, such as most elements' outer s, or in no orbital, as between the atoms. At the conduction-band bottom it is so large that the named shells are a poor description. Most metals' empty p shells aren't projected on, so their neighbours' counts and shares take in part of that weight."]}, "run_times": {"this_property": ["Our DFT code, r²SCAN single point with density of states, 2 runs (12 atoms, 5×5×5 k-mesh, 12×12×12 k-mesh for the density of states): 20 to 21 s each on 16 vCPUs (Intel Xeon).", "Of these, the runs added for the analysis of the shells (methods run: r²SCAN) used 5.3 vCPU-minutes.", "Of these, the runs added for the analysis of the band edges (methods run: r²SCAN) used 5.6 vCPU-minutes.", "A calculation may also rest on runs that weren't added for it."]}}